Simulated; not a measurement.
{"title": "On bare hexagonal La₂O₃(0001), SOCl₂ hands one Cl to one La atom, while the rest of it bonds to an O atom", "sort": "barrier of a ligand's transfer to an oxide", "process": "A model of a step in thermal atomic layer etching. Materials and reagents are varied systematically, so this pair needn't be a known or workable etch.", "equation": "O* + SOCl₂ → O–SOCl* + Cl*", "notation": "A star marks what is bound to the surface. Each gas is the one written molecule, though some would condense or form dimers, as those of Al and Ga do strongly.", "surface": "bare hexagonal La₂O₃(0001). The reacting atom is one of the top La atoms, chosen for its low coordination. It starts with 6 O as neighbours. Only paths that hand the ligand to that atom were searched.", "series": [{"series": "On oxides, SOCl₂ hands one Cl to a metal atom, while the rest of it bonds to an O atom", "what_changes": "the surface", "here": "bare hexagonal La₂O₃(0001)"}, {"series": "On bare hexagonal La₂O₃(0001), a reagent hands one Cl to one La atom, while the rest of it bonds to an O atom", "what_changes": "the reagent", "here": "SOCl₂"}], "method": {"slab": "The slab was cut from the bulk crystal, with 2 layers of five planes, of which the lowest is held. Its back is bare and relaxed. For this record DFT relaxed all but the 45 held atoms of the slab's 90 (La₃₆O₅₄), in a periodic cell of 11.79 by 11.79 Å at 120° (1.20 nm²) that is 27.5 Å high.", "dft": "Plane-wave PAW DFT, with a cutoff of 540 eV (around which the plane waves fade out), a 2×2 mesh of k-points shifted from Γ by 0.5 and 0.5 of a step, Gaussian smearing of 0.02 eV and a dipole correction. Each gas is one molecule in a box, at the same cutoff. Structures were converged on r²SCAN+rVV10's own forces, to 0.03 eV/Å unless a doubt says otherwise, by our optimiser, in which a learned potential only chooses the next point. Each energy is then a single point with a search for lower electronic states, magnetic ones included. The values in HSE06-D3(BJ), rev-vdW-DF2, RPBE and ωB97M-V are such single points on r²SCAN+rVV10's structures, and not those methods' own minima or saddles. RPBE has no dispersion term, so can put a state that dispersion binds, as it does a large adsorbed molecule, far too high.", "search": "Paths were searched with the potential PET-MAD (PET-MAD-S 1.6, learned from r²SCAN without spin), with D3(BJ) added. From 16 choices of reacting atoms it relaxed 208 poses with the bonds half made, tried to climb from 34 of them to saddles, and drove the bonds from 20 other starts, and found 3 paths, repeats included. The choices were of these sorts: S goes to a bridging O of the same La atom; S goes to a bridging O that isn't bonded to that La atom. 2 of the lowest paths were then tried in DFT. The record gives one that runs downhill from the gas if there is one, and otherwise the lowest, preferring those without side reactions. Each saddle has a negative curvature in DFT, and was followed down on both sides. A lower path, or another reaction altogether, may exist.", "zero_point_terms": "They are harmonic, from the vibrations of 15 atoms at and around the reacting bonds, with all the others held.", "warnings": "The optimiser's points go through the program's interface for dynamics, which can warn of a trajectory's energy whenever the search jumps to an unrelated structure. A real change of electronic state at a given structure shows against its single point, and is then listed as a doubt."}, "known_errors": ["This sort of step hasn't been checked against measurements on surfaces.", "A search with twice the effort and another seed led DFT to a highest saddle or a product over 0.1 eV lower in 8 of 28 repeated cases (by up to 1.19 eV), and to another sort of outcome in 3. On bare oxides alone, it found a lower one in 4 of 7. A finer k-mesh changed 14 cases' energies by 0.003 eV on average (0.4% of their mean size), and by at most 0.01.", "Molecules and crystals passed our check of the changes between like cases, against measured or tabulated enthalpies, which include the vibrations that these energies lack. r²SCAN+rVV10's mean errors, with their shares of the enthalpies' mean size, were 0.17 eV (5%) for 19 sublimations of halides, 0.10 eV (9%) for 13 gaseous dimers and adducts, 0.31 eV (33%) for 9 gas reactions that each exchange two to four F for Cl (half of it from InF₃ alone) and 0.33 eV (35%) for 4 reactions that form gaseous acetylacetonates. In the first two groups its values mostly lie above the enthalpies. On r²SCAN+rVV10's structures the four shares were 4, 8, 50 and 52% in HSE06-D3(BJ); 11, 10, 39 and 46% in rev-vdW-DF2; 43, 42, 41 and 53% in RPBE; 4, 5, 35 and 24% in ωB97M-V.", "Energies are electronic ones, extrapolated to no smearing, with no zero-point, thermal or entropy terms and no spin–orbit coupling. They hold for this slab and coverage, and the slab's size wasn't varied for this case.", "Products in which the halogen has also taken the site of one of the surface's O weren't sought, so the series leave out the few that turned up. "], "doubts": ["Some of these results are doubtful; see the notes after them."], "reacting_bonds": {"site_and_mechanism": "S goes to a bridging O that isn't bonded to that La atom", "bonds_to_form": ["Cl94–La78", "S91–O88"], "bonds_to_break": ["S91–Cl94"]}, "outcome": "One saddle was found on the path.", "values": [{"quantity": "barrier", "definition": "The energy of the saddle less that of the path's start.", "eV": {"r²SCAN+rVV10": 0.03, "HSE06-D3(BJ)": 0.03, "rev-vdW-DF2": 0.05, "RPBE": 0.11, "ωB97M-V": 0.07}, "agreement": "The slab's 4 methods with dispersion span 0.04 eV.", "zero_point_term_to_add_eV": {"r²SCAN+rVV10": 0.0}}, {"quantity": "saddle's energy from the gas", "definition": "The energy of the saddle less that of the reactants apart. It's negative where the saddle lies below the gas's level.", "eV": {"r²SCAN+rVV10": -0.96, "HSE06-D3(BJ)": -1.15, "rev-vdW-DF2": -0.74, "RPBE": 0.15, "ωB97M-V": -0.78}, "agreement": "The slab's 4 methods with dispersion agree on the sign, and span 0.41 eV, or 43% of r²SCAN+rVV10's value. RPBE, without dispersion, has the opposite sign to r²SCAN+rVV10.", "zero_point_term_to_add_eV": {"r²SCAN+rVV10": 0.03}}, {"quantity": "reverse barrier", "definition": "The energy of the saddle less that of the path's end.", "eV": {"r²SCAN+rVV10": 1.5, "HSE06-D3(BJ)": 1.67, "rev-vdW-DF2": 1.27, "RPBE": 1.27, "ωB97M-V": 1.77}, "agreement": "The slab's 4 methods with dispersion span 0.50 eV, or 33% of r²SCAN+rVV10's value.", "zero_point_term_to_add_eV": {"r²SCAN+rVV10": -0.04}}, {"quantity": "largest rise", "definition": "Each method's own largest rise from one state to a later one, between the reactants and the products, among the states that it calculated. In r²SCAN+rVV10 it's from the path's start to the saddle.", "eV": {"r²SCAN+rVV10": 0.03, "HSE06-D3(BJ)": 0.03, "rev-vdW-DF2": 0.05, "RPBE": 0.15, "ωB97M-V": 0.07}, "agreement": "The slab's 4 methods with dispersion span 0.04 eV.", "zero_point_term_to_add_eV": {"r²SCAN+rVV10": 0.0}}, {"quantity": "adsorption energy", "definition": "The energy of the path's start less that of the reactants apart. It's negative where the gas binds. That state is a chemically bound adduct, with S91–O88 formed. Only places near the reacting sites were searched.", "eV": {"r²SCAN+rVV10": -0.99, "HSE06-D3(BJ)": -1.18, "rev-vdW-DF2": -0.8, "RPBE": 0.03, "ωB97M-V": -0.86}, "agreement": "The slab's 4 methods with dispersion agree on the sign, and span 0.38 eV, or 38% of r²SCAN+rVV10's value.", "zero_point_term_to_add_eV": {"r²SCAN+rVV10": 0.03}}, {"quantity": "reaction energy", "definition": "The energy of the path's end less that of the reactants apart. It's negative where the step releases energy. The product is the minimum in which this path ends, and may not be the lowest.", "eV": {"r²SCAN+rVV10": -2.46, "HSE06-D3(BJ)": -2.82, "rev-vdW-DF2": -2.02, "RPBE": -1.12, "ωB97M-V": -2.56}, "agreement": "The slab's 4 methods with dispersion agree on the sign, and span 0.80 eV, or 33% of r²SCAN+rVV10's value. RPBE, without dispersion, has the same sign as r²SCAN+rVV10.", "zero_point_term_to_add_eV": {"r²SCAN+rVV10": 0.07}}, {"quantity": "reaction energy to the lowest product found", "definition": "The same equation's energy, to the lowest product of a separate search over sites and conformers, which a learned potential proposed and DFT relaxed. No path to that product was calculated. This case's series take this value. Its route or site: S goes to a bridging O of the same La atom. In it La78 is bonded to O86, O90, O69, O72, O70, O87 and Cl94; O87 is bonded to S91, La75, La78 and La76; S91 is bonded to O92, O87, Cl94 and La76; Cl93 is bonded to La79, La81 and La73. In that product the ligand is mainly on another metal atom than the reacting one.", "eV": {"r²SCAN+rVV10": -3.06, "HSE06-D3(BJ)": -3.37, "rev-vdW-DF2": -2.56, "RPBE": -1.48, "ωB97M-V": -3.12}, "agreement": "The slab's 4 methods with dispersion agree on the sign, and span 0.81 eV, or 26% of r²SCAN+rVV10's value. RPBE, without dispersion, has the same sign as r²SCAN+rVV10."}], "rate_constants": {"about": "log₁₀ of rates in s⁻¹ over one saddle at one site, by harmonic transition-state theory. Each takes its method's energies, and r²SCAN+rVV10's quantum vibrations of the atoms that the zero-point terms cover, with those under 50 cm⁻¹ raised to that. The spread is that of the methods with dispersion. It isn't the whole error, since tunnelling, other paths, anharmonic motion and the other atoms' entropy are left out. None is given where a barrier is too low for the theory, or from a molecule that the method binds by under 3kT. They haven't been checked against measurements, and aren't rates of growth or etching.", "tables": [{"of": "From the path's start over the saddle. The molecule can desorb instead, so this doesn't rank gases by how readily they react.", "rates": [{"celsius": 150, "log10_per_second": {"r²SCAN+rVV10": null, "HSE06-D3(BJ)": null, "rev-vdW-DF2": 11.7, "RPBE": null, "ωB97M-V": 11.5}}, {"celsius": 250, "log10_per_second": {"r²SCAN+rVV10": null, "HSE06-D3(BJ)": null, "rev-vdW-DF2": 11.8, "RPBE": null, "ωB97M-V": 11.6}}, {"celsius": 350, "log10_per_second": {"r²SCAN+rVV10": null, "HSE06-D3(BJ)": null, "rev-vdW-DF2": 11.9, "RPBE": null, "ωB97M-V": 11.7}}]}, {"of": "Backwards from the path's end over the saddle.", "rates": [{"celsius": 150, "log10_per_second": {"r²SCAN+rVV10": -5.2, "HSE06-D3(BJ)": -7.2, "rev-vdW-DF2": -2.4, "RPBE": -2.4, "ωB97M-V": -8.4}, "spread_in_decades": 6.0}, {"celsius": 250, "log10_per_second": {"r²SCAN+rVV10": -1.8, "HSE06-D3(BJ)": -3.4, "rev-vdW-DF2": 0.5, "RPBE": 0.5, "ωB97M-V": -4.4}, "spread_in_decades": 4.9}, {"celsius": 350, "log10_per_second": {"r²SCAN+rVV10": 0.5, "HSE06-D3(BJ)": -0.9, "rev-vdW-DF2": 2.4, "RPBE": 2.4, "ωB97M-V": -1.7}, "spread_in_decades": 4.1}]}]}, "notes": ["The bond S91–O88 is already made at the path's start, so the reagent is chemically bound there. DFT relaxed the hovering gas straight into that adduct."], "states": {"about": "All of these are r²SCAN+rVV10's, unless a key names another method. An atom's number is its place in the cell, and a bonded neighbour is any atom within about 1.3 times the sum of the covalent radii, which at a saddle can be a mere contact. Energies count from the surface before the step, with any arriving gas far away. An imaginary wavenumber is from DFT's curvature along a direction that the optimiser's model gave, so its size is a lower limit. A slab's gap and edges are those of the whole thin slab at its k-points, surface states and underside included, so they aren't the material's own. Those points omit Γ, so they can overstate even the slab's gap, and serve only to compare states. Where a molecule has no bound empty level, its LUMO is a state of its box. The dipole is the whole cell's, and is positive where its positive end is on top. A bond is called parted once it's over a fifth longer than at first, so its atoms can still be bonded neighbours.", "in_order": [{"state": "the surface before the step", "is": "a minimum", "bonded_neighbours_Å": {"La78": "O87 2.35, O90 2.35, O86 2.35, O69 2.72, O70 2.72, O72 2.72", "O88": "La76 2.35, La80 2.35, La79 2.35"}, "bader_charges_e": {"La78": 2.09, "O88": -1.38}, "gap_eV": {"r²SCAN+rVV10": 4.45, "HSE06-D3(BJ)": 5.39}, "band_edges_from_the_vacuum_eV": {"r²SCAN+rVV10": {"highest_filled": -5.74, "lowest_empty": -1.29}, "HSE06-D3(BJ)": {"highest_filled": -6.37, "lowest_empty": -0.98}}, "dipole_e_Å": 0.01}, {"state": "the arriving gas", "is": "a molecule of SOCl₂", "lengths_Å": {"S91–Cl94": 2.09}, "bonded_neighbours_Å": {"S91": "O92 1.44, Cl93 2.09, Cl94 2.09", "Cl94": "S91 2.09"}, "bader_charges_e": {"S91": 1.76, "Cl94": -0.27}, "homo_lumo_gap_eV": {"r²SCAN+rVV10": 4.44, "HSE06-D3(BJ)": 5.38}}, {"state": "the path's start", "is": "a minimum", "energy_eV": -0.99, "lengths_Å": {"Cl94–La78": 4.7, "S91–O88": 1.89, "S91–Cl94": 2.2}, "bonded_neighbours_Å": {"La78": "O87 2.33, O86 2.33, O90 2.33, O69 2.72, O72 2.73, O70 2.83", "O88": "S91 1.89, La80 2.46, La79 2.47, La76 2.53", "S91": "O92 1.47, O88 1.89, Cl94 2.20, Cl93 2.26, La76 3.39", "Cl94": "S91 2.20, La79 3.04"}, "bader_charges_e": {"La78": 2.09, "O88": -1.23, "S91": 1.78, "Cl94": -0.36, "sum over the atoms from the gas": -0.32}, "gap_eV": {"r²SCAN+rVV10": 2.61, "HSE06-D3(BJ)": 3.53}, "dipole_e_Å": -1.05, "other_bonds_since_the_reactants": "La76–S91, La76–O92 and La79–Cl94 formed"}, {"state": "the saddle", "is": "a saddle", "energy_eV": -0.96, "lengths_Å": {"Cl94–La78": 3.64, "S91–O88": 1.79, "S91–Cl94": 2.31}, "angles_deg": {"S91–Cl94–La78": 118, "Cl94–S91–O88": 88}, "imaginary_wavenumber_per_cm": 17, "bonded_neighbours_Å": {"La78": "O87 2.30, O86 2.32, O90 2.35, O69 2.60, O70 2.92, O72 2.94", "O88": "S91 1.79, La80 2.49, La79 2.53, La76 2.62", "S91": "O92 1.47, O88 1.79, Cl93 2.31, Cl94 2.31, La76 3.35", "Cl94": "S91 2.31, La79 3.00"}, "bader_charges_e": {"La78": 2.09, "O88": -1.24, "S91": 1.86, "Cl94": -0.45, "sum over the atoms from the gas": -0.36}, "gap_eV": {"r²SCAN+rVV10": 2.01, "HSE06-D3(BJ)": 2.89}, "dipole_e_Å": -1.16, "other_bonds_since_the_reactants": "La63–O90, La76–S91, La76–O92 and La79–Cl94 formed"}, {"state": "the path's end", "is": "a minimum", "energy_eV": -2.46, "lengths_Å": {"Cl94–La78": 2.9, "S91–O88": 1.55, "S91–Cl94": 3.66}, "bonded_neighbours_Å": {"La78": "O86 2.31, O87 2.33, O90 2.40, O69 2.71, O72 2.96, Cl94 2.90", "O88": "S91 1.55, La80 2.56, La79 2.72, La76 2.83", "S91": "O92 1.47, O88 1.55, Cl93 2.13, La76 3.37, La80 3.42", "Cl94": "La78 2.90, La79 2.95"}, "bader_charges_e": {"La78": 2.09, "O88": -1.39, "S91": 2.19, "Cl94": -0.76, "sum over the atoms from the gas": -0.22}, "gap_eV": {"r²SCAN+rVV10": 3.56, "HSE06-D3(BJ)": 4.58}, "dipole_e_Å": -0.61, "other_bonds_since_the_reactants": "La63–O90, La76–S91, La76–O92, La79–Cl94 and La80–S91 formed, and La76–O88 parted"}]}, "structures": {"about": "Positions in Å of the reacting groups and the atoms that hold them, with the vacuum along +z. The minima and saddles are r²SCAN+rVV10's. The slab is periodic in its plane, so two bonded atoms may be printed a cell apart.", "the path's start": "O69 0.02 6.76 14.14; O70 1.95 10.34 14.21; O72 3.91 6.73 14.15; La76 -0.05 11.30 15.69; La78 1.96 7.91 15.65; La79 3.96 11.31 15.70; La80 1.97 14.83 15.60; O86 1.96 5.67 16.29; O87 -0.01 9.03 16.18; O88 1.98 12.55 16.53; O90 3.94 9.03 16.14; S91 1.59 12.54 18.38; O92 0.41 11.67 18.21; Cl93 1.36 12.75 20.62; Cl94 3.34 11.23 18.68", "the saddle": "O69 0.07 6.81 14.19; O70 1.82 10.44 14.23; O72 3.94 6.52 14.11; La76 -0.07 11.31 15.69; La78 1.88 7.91 15.70; La79 3.96 11.34 15.64; La80 1.97 14.82 15.62; O86 1.95 5.69 16.35; O87 -0.05 9.05 16.24; O88 2.00 12.57 16.68; O90 3.96 9.00 15.64; S91 1.64 12.28 18.41; O92 0.24 11.88 18.19; Cl93 1.52 11.99 20.69; Cl94 2.86 10.33 18.24", "the path's end": "O69 0.03 6.74 14.15; O70 1.76 10.67 14.39; O72 3.93 6.41 14.12; La76 -0.06 11.25 15.84; La78 1.91 7.89 15.72; La79 3.92 11.31 15.71; La80 1.95 14.90 15.49; O86 1.93 5.67 16.36; O87 -0.09 9.00 16.15; O88 2.02 12.81 16.95; O90 3.98 9.01 15.23; S91 1.33 13.08 18.31; O92 0.26 12.08 18.43; Cl93 2.87 12.57 19.68; Cl94 2.67 9.71 17.85"}, "notes_on_the_results": {"doubts": ["Another proposed path, which might be lower, came to nothing in DFT. The path has a hump, at which no saddle was found.", "The highest saddle lies 1.6 eV above the top of the potential's best path. Either the potential is that far off here, or DFT has lost a lower route."]}, "run_times": ["search for a molecule's low forms with the learned potential OrbMol-v2 (4 atoms): 10 s on 8 vCPUs (AMD EPYC).", "search for the step's paths with the learned potential PET-MAD and D3(BJ) (94 atoms): 7,338 s on 16 vCPUs (AMD EPYC).", "r²SCAN+rVV10 relaxation, with the learned potential PET-MAD choosing the steps, 6 runs (90 to 94 atoms): 99 to 396 s each on 16 vCPUs (AMD EPYC, AMD EPYC 9755).", "r²SCAN+rVV10 single point, with a search for lower electronic states, 9 runs (90 to 94 atoms): 153 to 340 s each on 16 vCPUs (AMD EPYC, AMD EPYC 9755, Intel Xeon 6975P-C).", "r²SCAN+rVV10 relaxation of a molecule in the DFT code, with the learned potential PET-MAD choosing the steps (4 atoms): 15 s on 8 vCPUs (AMD EPYC).", "r²SCAN+rVV10 single point of a molecule in the DFT code, with a search for lower electronic states (4 atoms): 20 s on 8 vCPUs (AMD EPYC).", "r²SCAN+rVV10 search for saddles and their ends in the DFT code, with the learned potential PET-MAD choosing the steps (94 atoms): 5,311 s on 16 vCPUs (AMD EPYC).", "search for the lowest product with the learned potential PET-MAD and D3(BJ) (94 atoms): 642 s on 16 vCPUs (AMD EPYC).", "rev-vdW-DF2 single point, with a search for lower electronic states, 2 runs (90 to 94 atoms): 138 to 162 s each on 16 vCPUs (AMD EPYC, Intel Xeon 6975P-C).", "RPBE single point, with a search for lower electronic states, 2 runs (90 to 94 atoms): 107 to 174 s each on 16 vCPUs (AMD EPYC).", "HSE06-D3(BJ) single point, with a search for lower electronic states, 2 runs (90 to 94 atoms): 26 s each on one H100.", "ωB97M-V single point, with a search for lower electronic states, 2 runs (90 to 94 atoms): 84 to 89 s each on one H100.", "rev-vdW-DF2 single point of a molecule in the DFT code, with a search for lower electronic states (4 atoms): 13 s on 8 vCPUs (AMD EPYC).", "RPBE single point of a molecule in the DFT code, with a search for lower electronic states (4 atoms): 8 s on 8 vCPUs (AMD EPYC).", "HSE06-D3(BJ) single point of a molecule in the DFT code, with a search for lower electronic states (4 atoms): 15 s on 8 vCPUs (AMD EPYC).", "ωB97M-V single point of a molecule in the DFT code, with a search for lower electronic states (4 atoms): 36 s on 8 vCPUs (AMD EPYC).", "rev-vdW-DF2 single points on 3 structures in the DFT code, with a search for lower electronic states (94 atoms): 892 s on 16 vCPUs (Intel Xeon).", "RPBE single points on 3 structures in the DFT code, with a search for lower electronic states (94 atoms): 1,103 s on 16 vCPUs (AMD EPYC).", "HSE06-D3(BJ) single points on 3 structures in the DFT code, with a search for lower electronic states (94 atoms): 75 s on one H100.", "ωB97M-V single points on 3 structures in the DFT code, with a search for lower electronic states (94 atoms): 254 s on one H100.", "r²SCAN+rVV10 force constants by finite differences in the DFT code, 4 runs (90 to 94 atoms): 1,398 to 2,533 s each on 16 vCPUs (AMD EPYC, Intel Xeon, Intel Xeon 6975P-C).", "r²SCAN+rVV10 force constants by finite differences in the DFT code (4 atoms): 59 s on 8 vCPUs (AMD EPYC)."]}